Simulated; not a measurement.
{"material": "ZrRu₂ on AlN(000-1)", "family": "contacts to nitride semiconductors", "design": {"semiconductor": "AlN", "face": "(000-1)", "contact": "ZrRu2"}, "name": "ZrRu₂ on AlN(000-1)", "semiconductor": "AlN", "semiconductor_face": "(000-1)", "contact": "ZrRu2", "contact_structure": "relaxed from COD 1539261", "contact_space_group": "P6_3/mmc", "spin": "none, so any magnetic order is left out", "terminating_element": null, "segregated_element": null, "method": "Periodic cells of alternating semiconductor and contact, each with two interfaces and its own orientation of the contact, which takes the strain. The learned potential PET-MAD chose each cell's endings and arrangement. Our DFT code then relaxed all but the semiconductor's middle in r²SCAN (PAW, 480 eV). A barrier joins r²SCAN's Fermi level to the bulk's HSE06 band edges through the electrostatic potential in that middle, with spin–orbit coupling in the valence edge. It is the named face's, and the interface energy is the mean of that face's and the opposite one's. The interface energy is against the bulk semiconductor and the strained contact, whose strain energy is the learned potential's, at the chemical potentials given, which are in the middle of any range that is left free, and against the pure element for any added atoms. That with no reservoir has each cell at the potentials that favour it least, of those that the two crystals allow. A relaxation has settled once its forces are under 0.12 eV/Å and the next step promises under 0.03 eV, or once they are under 0.35 eV/Å and two steps have gained under 0.03 eV.", "check_against_measurements": {"summary": "This method failed its comparison with measurements on such contacts. Against published electron barriers of 13 contacts on GaN and AlN, it was 1.16 eV off (root mean square), though studies of n-type and p-type layers differ by more than that among themselves. Within one study, the difference between two contacts was 1.00 eV off, which is worse than the 0.42 eV of predicting none. AlGaN₂, BN, most compounds and interface energies are unchecked. That comparison came before the search was made to favour stoichiometric faces, and a rerun of most of its cases was still worse than predicting none. The calculated gaps of GaN and AlN are 3.15 and 5.61 eV, against a measured 3.43 (Liu et al., MRS Proceedings) and 6.02 (Physical Review B 82, 075208, 2010). So these values are this method's, and aren't known to be a real contact's.", "properties": {}}, "notes": ["with one cell, the barrier is that of the arrangement found, and another search could give a different one", "on this polar face the barrier is rough, as the potential's slope in the semiconductor's middle is followed in a straight line to the face", "every interface is clean and at 0 K; the search lets the outer 3 to 4 Å of each crystal mix, which for a reactive metal can take up most or all of the contact, as that may be only 11 Å thick", "the search is short and can miss the lowest arrangement, and the barriers have no image lowering or band bending", "the k-mesh is shifted to leave out the zone's centre, so states at a band's very edge aren't sampled; a negative barrier means that the Fermi level lies in the band, and its size is rough", "VASP supplied the band edges' small steps from the k-mesh to the true extrema, and the spin–orbit shift", "in choosing the cells, any more or less N than a stoichiometric face has was priced at whichever end of the semiconductor's range of chemical potentials favours it least", "the search could add or remove outer atoms, so the element that meets the contact needn't be the one that usually ends this face"], "electron_barrier_eV": 1.21, "hole_barrier_eV": 4.39, "hse06_band_gap_eV": 5.61, "interface_energy_J_per_m2": 1.92, "interface_energy_with_no_reservoir_J_per_m2": 2.21, "values_are": "means over the cells", "cells_without_a_result": 0, "barrier_standard_error_eV": 0.27, "barrier_standard_error_is": "from the 0.27 eV by which such a contact's cells usually scatter", "chemical_potentials_against_the_elements_eV": {"Al": -1.63, "N": -1.63, "Zr": -0.61, "Ru": -0.3}, "cells": [{"contact_face": "(0001)", "contact_strains_percent": [4.7, 4.7], "area_angstrom2": 25.1, "formula": "Al27N27Ru17Zr10", "electron_barrier_eV": 1.21, "hole_barrier_eV": 4.39, "interface_energy_J_per_m2": 1.92, "rough_electron_barrier_at_the_opposite_face_eV": 3.02, "k_mesh": [6, 6, 1], "largest_force_eV_per_angstrom": 0.058, "relaxation_settled": true, "thickest_mixed_layer_angstrom": 0.0, "contact_atoms": 27, "contact_atoms_over_3.6_angstrom_from_the_semiconductors": 21, "structure_from_the_learned_potential": {"lattice_angstrom": [[4.659, 2.69, 0.0], [-4.659, 2.69, 0.0], [-0.0, -1.782, 40.972]], "species": ["Ru", "Ru", "Ru", "Zr", "Zr", "Ru", "Al", "Al", "Al", "N", "N", "N", "Al", "Al", "Al", "N", "N", "N", "Al", "Al", "Al", "N", "N", "N", "Al", "Al", "Al", "N", "N", "N", "Al", "Al", "Al", "N", "N", "N", "Al", "Al", "Al", "N", "N", "N", "Al", "Al", "Al", "N", "N", "N", "Al", "Al", "Al", "N", "N", "N", "Al", "Al", "Al", "N", "N", "N", "Zr", "Ru", "Zr", "Ru", "Ru", "Ru", "Zr", "Ru", "Zr", "Ru", "Ru", "Ru", "Zr", "Ru", "Zr", "Ru", "Ru", "Ru", "Zr", "Ru", "Zr"], "cartesian_positions_angstrom": [[0.816, 4.883, -14.572], [0.709, 2.223, -14.577], [-1.536, 3.648, -14.568], [-1.556, 0.899, -13.045], [1.552, 0.896, -12.415], [0.001, 3.584, -12.372], [-1.461, 2.653, -10.262], [1.541, 2.786, -10.262], [-0.077, 5.319, -10.261], [-3.106, 3.586, -9.81], [3.106, 3.586, -9.627], [0.0, 3.586, -9.585], [-3.105, 3.587, -7.8], [-1.553, 0.896, -7.718], [0.001, 3.587, -7.686], [0.014, 0.013, -7.18], [-1.57, 2.694, -7.181], [1.558, 2.672, -7.181], [-1.562, 2.692, -5.26], [0.007, 0.006, -5.26], [1.557, 2.68, -5.26], [1.553, 0.896, -4.679], [-1.553, 0.896, -4.694], [0.0, 3.586, -4.7], [1.553, 0.897, -2.781], [-1.553, 0.897, -2.781], [0.0, 3.586, -2.781], [-1.553, 2.69, -2.193], [0.0, 0.0, -2.193], [1.553, 2.69, -2.193], [-1.553, 2.69, -0.294], [0.0, 0.0, -0.294], [1.553, 2.69, -0.294], [1.553, 0.897, 0.294], [-1.553, 0.897, 0.294], [0.0, 3.586, 0.294], [1.553, 0.897, 2.193], [-1.553, 0.897, 2.193], [0.0, 3.586, 2.193], [-1.553, 2.69, 2.781], [0.0, 0.0, 2.781], [1.553, 2.69, 2.781], [-1.552, 2.689, 4.665], [0.001, 0.001, 4.665], [1.553, 2.69, 4.665], [1.554, 0.896, 5.29], [-1.554, 0.895, 5.291], [-0.001, 3.587, 5.291], [3.104, 3.583, 7.16], [-3.102, 3.587, 7.16], [-0.003, 3.59, 7.16], [0.004, 0.007, 7.799], [-1.55, 2.682, 7.799], [1.545, 2.69, 7.8], [0.038, 0.031, 9.655], [-1.542, 2.644, 9.655], [1.508, 2.706, 9.657], [-0.015, 3.634, 10.337], [3.071, 3.549, 10.338], [-3.056, 3.574, 10.338], [-1.551, 4.48, 11.924], [-0.006, 1.775, 11.929], [-3.106, 1.796, 12.437], [-0.622, 3.211, 14.09], [1.545, 1.619, 14.095], [-0.92, 0.535, 14.098], [-3.106, 1.79, 15.527], [0.0, 1.795, 16.197], [3.106, 1.79, 16.637], [-1.63, 1.795, 18.191], [-3.849, 3.076, 18.192], [0.807, 3.2, 18.193], [3.101, 1.798, 19.706], [-0.004, 1.799, 20.239], [-3.11, 1.798, 20.778], [-0.811, 3.2, 22.282], [1.613, 1.794, 22.287], [3.841, 3.081, 22.288], [-3.107, 1.799, 23.856], [-0.004, 1.802, 24.294], [3.104, 1.799, 24.889]]}, "structure_relaxed_in_r2scan": {"lattice_angstrom": [[4.659, 2.69, 0.0], [-4.659, 2.69, 0.0], [-0.011, -1.8, 41.084]], "species": ["Ru", "Ru", "Ru", "Zr", "Zr", "Ru", "Al", "Al", "Al", "N", "N", "N", "Al", "Al", "Al", "N", "N", "N", "Al", "Al", "Al", "N", "N", "N", "Al", "Al", "Al", "N", "N", "N", "Al", "Al", "Al", "N", "N", "N", "Al", "Al", "Al", "N", "N", "N", "Al", "Al", "Al", "N", "N", "N", "Al", "Al", "Al", "N", "N", "N", "Al", "Al", "Al", "N", "N", "N", "Zr", "Ru", "Zr", "Ru", "Ru", "Ru", "Zr", "Ru", "Zr", "Ru", "Ru", "Ru", "Zr", "Ru", "Zr", "Ru", "Ru", "Ru", "Zr", "Ru", "Zr"], "cartesian_positions_angstrom": [[0.831, 4.889, -14.708], [0.713, 2.219, -14.717], [-1.541, 3.662, -14.717], [-1.556, 0.898, -13.15], [1.55, 0.897, -12.486], [0.005, 3.584, -12.565], [-1.423, 2.665, -10.319], [1.508, 2.815, -10.319], [-0.086, 5.279, -10.319], [-3.105, 3.586, -9.856], [3.106, 3.586, -9.656], [-0.001, 3.587, -9.521], [-3.106, 3.586, -7.858], [-1.553, 0.896, -7.768], [-0.001, 3.587, -7.686], [0.015, 0.024, -7.172], [-1.581, 2.69, -7.172], [1.565, 2.665, -7.172], [-1.568, 2.69, -5.277], [0.007, 0.012, -5.277], [1.56, 2.677, -5.277], [1.552, 0.896, -4.662], [-1.553, 0.897, -4.676], [0.0, 3.586, -4.689], [1.553, 0.897, -2.781], [-1.553, 0.897, -2.781], [0.0, 3.586, -2.781], [-1.553, 2.69, -2.193], [0.0, 0.0, -2.193], [1.553, 2.69, -2.193], [-1.553, 2.69, -0.294], [0.0, 0.0, -0.294], [1.553, 2.69, -0.294], [1.553, 0.897, 0.294], [-1.553, 0.897, 0.294], [0.0, 3.586, 0.294], [1.553, 0.897, 2.193], [-1.553, 0.897, 2.193], [0.0, 3.586, 2.193], [-1.553, 2.69, 2.781], [0.0, 0.0, 2.781], [1.553, 2.69, 2.781], [-1.554, 2.689, 4.675], [0.001, 0.001, 4.676], [1.552, 2.692, 4.675], [1.554, 0.899, 5.276], [-1.552, 0.895, 5.276], [-0.002, 3.587, 5.277], [3.105, 3.584, 7.171], [-3.103, 3.589, 7.17], [-0.002, 3.59, 7.171], [0.004, 0.005, 7.768], [-1.553, 2.686, 7.769], [1.548, 2.693, 7.77], [0.035, 0.015, 9.66], [-1.558, 2.654, 9.662], [1.522, 2.714, 9.662], [-0.022, 3.609, 10.274], [3.099, 3.558, 10.275], [-3.078, 3.596, 10.279], [-1.55, 4.482, 11.974], [-0.029, 1.774, 11.918], [-3.101, 1.803, 12.594], [-0.581, 3.21, 14.105], [1.532, 1.595, 14.096], [-0.925, 0.563, 14.12], [-3.106, 1.786, 15.595], [0.006, 1.784, 16.254], [3.113, 1.783, 16.647], [-1.634, 1.817, 18.204], [-3.863, 3.043, 18.214], [0.848, 3.185, 18.208], [3.107, 1.8, 19.71], [-0.004, 1.804, 20.24], [-3.109, 1.8, 20.788], [-0.83, 3.198, 22.288], [1.624, 1.797, 22.274], [3.84, 3.06, 22.282], [-3.114, 1.791, 23.847], [0.004, 1.791, 24.26], [3.1, 1.793, 24.867]]}}], "notes_on_the_results": {"notes": ["the search could add or remove atoms at the chemical potentials given, as if from a reservoir, and the interface energy includes what that gained; had the two crystals been their only source, with pure elements left over, the same cells would give 2.21 J/m², or less if those elements reacted in turn"]}, "run_times": ["structure search with the learned potential PET-MAD (81 atoms): 446 s on 16 vCPUs (Intel Xeon).", "r²SCAN relaxation in our DFT code (81 atoms): 135 s on 16 vCPUs (AMD EPYC).", "r²SCAN single point in our DFT code (81 atoms): 289 s on 16 vCPUs (AMD EPYC)."]}